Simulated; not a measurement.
{"material": "Os", "space_group": "P6_3/mmc (194)", "method": "Plane-wave PAW DFT in our DFT code, on a perfect, fully ordered crystal, which may really be disordered, or stable only at another pressure or temperature. The main method, r²SCAN, relaxed it at 0 K within its space group, and searched its primitive cell for a lower electronic or magnetic state. Its Fermi surface is in r²SCAN, PBEsol, LAK (the meta-GGA of Lebeda, Aschebrock and Kümmel), HSE06 and r²SCAN with spin–orbit coupling, all from that structure and any moments, with no further search. Spin–orbit coupling is left out unless it's named. The interpolated bands were cut into sheets at a row of energies, for a thermal mean at 295 K, and Chambers's formula was summed over the electrons' semiclassical orbits on them, without magnetic breakdown. Except in any section on phonons, the scattering isn't calculated. Every state is assumed to have either the same mean free path λ or the same relaxation time, whose size then cancels from the weak-field Hall coefficient.", "definitions": "The Hall tensor R is that of E = (R B) × J, and is negative for electrons. Its mean is a third of its trace. The Hall density is 1/|eR|, from that mean, and counts the carriers only for a single round pocket. ρλ is the resistivity times an equal path, and its mean is that of the mean conductivity. The Hall mobility is the size of the mean R over the mean resistivity, so in an anisotropic metal it mixes directions. It's left out where the anisotropy is extreme, or puts it above the mobility for every choice of axes. The ballistic conductance is per area of the named plane. x lies along a, y in the plane of a and b, and z at right angles to both.", "tests": "Our tests, as shares of a Hall tensor's largest component (or of 0.5e-10 m³/C, if that is more), for assumed scattering: in the main method, finer meshes and sheets moved about 4,000 metals' tensors at 0 K by a median 0.3%, about one in 100 by over 10%, and the worst by 56%. Our own sum over the triangles stands in for the orbits where the usual sheets failed, where ρλ differs over tenfold between directions, or where the tensors at 0 and 295 K lie very far apart. In PBEsol, VASP with BoltzTraP2 repeated 131 cells of up to 8 atoms within a median 2.5% for equal paths and 5% for equal times, though a tenth were over about 20% off, and the worst 73%. The finer settings moved the mean transverse magnetoresistance at 100 T nm by a median 0.3% of itself and up to 20%, where it's over 0.001%. HSE06's k-mesh is twice as coarse as the others', and neither it nor the phonons' meshes were tested.", "lab_check": "Our Hall coefficients missed their lab check, which was fixed beforehand for equal paths. In 16 nonmagnetic elements at room temperature, the main method's differed from the measured ones by a median 59%, and had the wrong sign in 5 of the 14 that aren't near zero. For equal times they differed by 41%, with one of those signs wrong and another value near zero, and with the phonons' own scattering by 24% (in 15), with none wrong. Most of the measurements were taken at second hand, and one doubtful one was left out.", "series": ["Elemental metals: Hall coefficients"], "doubts": ["Some of these results are doubtful; see the notes after them."], "with_the_phonons'_scattering": {"method": "The linearised Boltzmann equation was solved at 295 K, at each functional's own 0 K lattice and without spin–orbit coupling, with harmonic phonons and their couplings from density-functional perturbation theory. It leaves out thermal expansion, anharmonicity, defects and all other scattering. The mean free path is ρλ over the resistivity, averaged over three axes.", "by_method": {"r²SCAN": {"Hall_coefficient_1e-10_m3_C": {"field along a": 1.25, "field along c": 0.893, "mean": 1.13}, "resistivity_uohm_cm": {"along a": 8.42, "along c": 5.64, "mean": 7.23}, "mean_free_path_nm": 7.73, "Hall_mobility_cm2_V_s": 16.0, "cell_lengths_A": [2.738, 2.738, 4.318]}, "PBEsol": {"Hall_coefficient_1e-10_m3_C": {"field along a": 1.22, "field along c": 0.881, "mean": 1.11}, "resistivity_uohm_cm": {"along a": 7.81, "along c": 5.31, "mean": 6.75}, "mean_free_path_nm": 8.18, "Hall_mobility_cm2_V_s": 16.0, "cell_lengths_A": [2.729, 2.729, 4.308]}, "RPBE": {"Hall_coefficient_1e-10_m3_C": {"field along a": 1.31, "field along c": 0.951, "mean": 1.19}, "resistivity_uohm_cm": {"along a": 9.03, "along c": 6.1, "mean": 7.79}, "mean_free_path_nm": 7.29, "Hall_mobility_cm2_V_s": 15.0, "cell_lengths_A": [2.764, 2.764, 4.36]}}, "the_resistivity's_lab_check": "This method passed its lab check on elemental metals. At room temperature the main method differed from the measured phonon-limited resistivities of 7 nonmagnetic cubic metals by 8% on average (6 too low), and gave no value for one hexagonal one. In the one magnet, whose scattering by spins it leaves out, it was 55% too low. It differed from less certain values for Ru by 13% on average (all too low)."}, "Hall_coefficient_at_295_K_for_assumed_scattering_1e-10_m3_C": {"r²SCAN": {"equal_mean_free_paths": {"field along a": 0.15, "field along c": -0.397, "mean": -0.032}, "equal_relaxation_times": {"field along a": 0.345, "field along c": -0.096, "mean": 0.198}}, "PBEsol": {"equal_mean_free_paths": {"field along a": 0.158, "field along c": -0.369, "mean": -0.018}, "equal_relaxation_times": {"field along a": 0.362, "field along c": -0.065, "mean": 0.22}}, "LAK": {"equal_mean_free_paths": {"field along a": 0.089, "field along c": -0.576, "mean": -0.133}, "equal_relaxation_times": {"field along a": 0.152, "field along c": -0.351, "mean": -0.016}}, "HSE06": {"equal_mean_free_paths": {"field along a": 0.12, "field along c": -0.518, "mean": -0.093}, "equal_relaxation_times": {"field along a": 0.189, "field along c": -0.316, "mean": 0.021}}, "r²SCAN with spin–orbit coupling": {"equal_mean_free_paths": {"field along a": 0.065, "field along c": -0.589, "mean": -0.153}, "equal_relaxation_times": {"field along a": 0.108, "field along c": -0.414, "mean": -0.066}}}, "its_mean_for_equal_paths": {"sign": "It's within 0.05e-10 m³/C of zero in at least one method, so its sign is unsure.", "range_across_methods_1e-10_m3_C": 0.135, "as_percent_of_their_mean_size": 160.0}, "by_band_in_r²SCAN_for_equal_paths": {"about": "The bands near the Fermi level, upwards in energy, but for those with next to no part. Two that a screw axis sticks together on a face of the zone count as one.", "bands": [{"percent_of_the_conductivity": 49.5, "part_of_the_mean_Hall_coefficient_1e-10_m3_C": 0.573}, {"percent_of_the_conductivity": 50.5, "part_of_the_mean_Hall_coefficient_1e-10_m3_C": -0.605}]}, "magnetoresistance": {"about": "The rise of the resistivity in a field, in % and to no finer than 0.001, for equal paths. It depends only on the field times the path. A mean is over fields and currents along x, y and z. These values have no lab check.", "transverse_mean": {"r²SCAN": {"100 T nm": 0.3, "1000 T nm": 12.0}, "PBEsol": {"100 T nm": 0.3, "1000 T nm": 12.0}, "LAK": {"100 T nm": 0.29, "1000 T nm": 10.0}, "HSE06": {"100 T nm": 0.29, "1000 T nm": 11.0}, "r²SCAN with spin–orbit coupling": {"100 T nm": 0.23, "1000 T nm": 9.7}}, "longitudinal_mean": {"r²SCAN": {"100 T nm": 0.075, "1000 T nm": 2.5}, "PBEsol": {"100 T nm": 0.073, "1000 T nm": 2.5}, "LAK": {"100 T nm": 0.077, "1000 T nm": 2.4}, "HSE06": {"100 T nm": 0.076, "1000 T nm": 2.4}, "r²SCAN with spin–orbit coupling": {"100 T nm": 0.044, "1000 T nm": 2.1}}, "in_r²SCAN_at_100_T_nm": {"field along x": {"current along x": 0.095, "current along y": 0.3, "current along z": 0.29}, "field along y": {"current along x": 0.3, "current along y": 0.095, "current along z": 0.29}, "field along z": {"current along x": 0.3, "current along y": 0.3, "current along z": 0.035}}}, "Fermi_surface": {"r²SCAN": {"rho_lambda_1e-16_ohm_m2": {"along a": 6.52, "along c": 4.35, "mean": 5.59}, "mean_speed_1e5_m_s": 8.46, "ballistic_conductance_1e15_S_m2": {"(0001)": 1.43, "(10-10)": 1.12, "(11-20)": 1.18, "(10-11)": 1.33}}, "PBEsol": {"rho_lambda_1e-16_ohm_m2": {"along a": 6.46, "along c": 4.35, "mean": 5.56}, "mean_speed_1e5_m_s": 8.18, "ballistic_conductance_1e15_S_m2": {"(0001)": 1.44, "(10-10)": 1.13, "(11-20)": 1.18, "(10-11)": 1.34}}, "LAK": {"rho_lambda_1e-16_ohm_m2": {"along a": 6.82, "along c": 4.4, "mean": 5.76}, "mean_speed_1e5_m_s": 8.51, "ballistic_conductance_1e15_S_m2": {"(0001)": 1.41, "(10-10)": 1.07, "(11-20)": 1.13, "(10-11)": 1.29}}, "HSE06": {"rho_lambda_1e-16_ohm_m2": {"along a": 6.78, "along c": 4.38, "mean": 5.73}, "mean_speed_1e5_m_s": 9.61, "ballistic_conductance_1e15_S_m2": {"(0001)": 1.41, "(10-10)": 1.08, "(11-20)": 1.14, "(10-11)": 1.3}}, "r²SCAN with spin–orbit coupling": {"rho_lambda_1e-16_ohm_m2": {"along a": 6.89, "along c": 4.52, "mean": 5.86}, "mean_speed_1e5_m_s": 7.95, "ballistic_conductance_1e15_S_m2": {"(0001)": 1.37, "(10-10)": 1.07, "(11-20)": 1.1, "(10-11)": 1.28}}}, "at_0_K": {"Hall_coefficient_1e-10_m3_C": {"r²SCAN": {"equal_mean_free_paths": {"field along a": 0.148, "field along c": -0.403, "mean": -0.036}, "equal_relaxation_times": {"field along a": 0.345, "field along c": -0.098, "mean": 0.197}}}, "largest_change_of_a_component_with_finer_meshes_and_sheets_in_r²SCAN": {"equal_mean_free_paths": {"1e-10_m3_C": 0.0, "percent_of_the_largest_component": 0.0}, "equal_relaxation_times": {"1e-10_m3_C": 0.0, "percent_of_the_largest_component": 0.1}}}, "copper_calculated_likewise": {"Hall_coefficient_at_295_K_1e-10_m3_C": {"with_the_phonons'_scattering": {"r²SCAN": -0.399, "PBEsol": -0.389, "RPBE": -0.477}, "equal_mean_free_paths": {"r²SCAN": -0.357, "PBEsol": -0.358, "LAK": -0.35, "HSE06": -0.375}, "equal_relaxation_times": {"r²SCAN": -0.452, "PBEsol": -0.453, "LAK": -0.444, "HSE06": -0.472}}, "transverse_magnetoresistance_at_100_T_nm_percent": {"r²SCAN": 0.027, "PBEsol": 0.027, "LAK": 0.027, "HSE06": 0.028}}, "structure_in_r²SCAN": {"conventional_cell": {"lengths_A": [2.738, 2.738, 4.3175], "angles_deg": [90.0, 90.0, 120.0]}, "primitive_vectors_A": [[2.738, 0.0, 0.0], [-1.369, 2.3712, 0.0], [0.0, 0.0, 4.3175]], "fractional_sites": [["Os", 0.3333, 0.6667, 0.75], ["Os", 0.6667, 0.3333, 0.25]]}, "notes_on_the_results": {"doubts": ["In HSE06 the program warned of a possible lower state, with a gap or unpaired spins, though true metals can get that warning too. None was searched for.", "The mean Hall coefficient's sign depends on the scattering: r²SCAN's for equal paths is the opposite of that for equal times and the phonons' own scattering in r²SCAN, PBEsol and RPBE, and so may be wrong.", "In r²SCAN its bands' parts of the mean Hall coefficient for equal paths nearly cancel, so unequal scattering could change even its sign."]}, "run_times": ["r²SCAN relaxation of the crystal, with a search for lower electronic states, in our DFT code (2 atoms): 29 s on 16 vCPUs (AMD EPYC).", "r²SCAN Fermi sheets at 295 K, with their orbits in a magnetic field, in our DFT code (2 atoms): 105 s on 16 vCPUs (AMD EPYC).", "r²SCAN Fermi sheets at 0 K, with their orbits in a magnetic field, in our DFT code, 2 runs (2 atoms): 12 to 31 s each on 16 vCPUs (AMD EPYC).", "PBEsol Fermi sheets at 295 K, with their orbits in a magnetic field, in our DFT code (2 atoms): 71 s on 16 vCPUs (AMD EPYC).", "LAK Fermi sheets at 295 K, with their orbits in a magnetic field, in our DFT code (2 atoms): 219 s on 16 vCPUs (Intel Xeon).", "HSE06 Fermi sheets at 295 K, with their orbits in a magnetic field, in our DFT code (2 atoms): 108 s on 16 vCPUs (AMD EPYC).", "r²SCAN with spin–orbit coupling Fermi sheets at 295 K, with their orbits in a magnetic field, in our DFT code (2 atoms): 47 s on 16 vCPUs (AMD EPYC).", "r²SCAN phonons and their Hall coefficient, in our DFT code (2 atoms): 262 s on 32 vCPUs (Intel Xeon).", "PBEsol relaxation of the crystal, with a search for lower electronic states, in our DFT code (2 atoms): 20 s on 32 vCPUs (AMD EPYC).", "PBEsol phonons and their Hall coefficient, in our DFT code (2 atoms): 195 s on 32 vCPUs (Intel Xeon).", "RPBE relaxation of the crystal, with a search for lower electronic states, in our DFT code (2 atoms): 26 s on 32 vCPUs (AMD EPYC).", "RPBE phonons and their Hall coefficient, in our DFT code (2 atoms): 210 s on 32 vCPUs (Intel Xeon)."]}